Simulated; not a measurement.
{"formula": "FeRh4Zn2Ga", "space_group": "P4/mmm", "property": "magnetic moments under pressure", "method": {"name": "r²SCAN, from cells of slightly less and more volume with the shape and atoms relaxed, at 0 K", "program": "dft", "known_error": "In our tests of r²SCAN on three strongly magnetic metals, the net moment's fall with pressure was within 12% of the measured one in two of them, but three times too small in YFe₂, and in 29 crystals whose d ln m/d ln V was 1 or more, another meta-GGA found no magnetic order in half, and typically differed by a factor of two in the rest."}, "notes": ["The remaining notes are on the crystal's structure and ground state.", "r²SCAN puts the magnetic metals Cr, Fe and Co too low in energy beside many of their compounds, so one that has been made can seem unstable, most of all where that element is among its competing phases.", "r²SCAN can give a metal moments that are too large, or that the real one lacks, and can choose the wrong order."], "structure": {"cell": {"a": 4.22, "c": 5.978}, "sites": [["Fe", "1a", 0, 0, 0], ["Rh", "4i", 0, 0.5, 0.251], ["Zn", "1b", 0, 0, 0.5], ["Zn", "1c", 0.5, 0.5, 0], ["Ga", "1d", 0.5, 0.5, 0.5]], "relaxed_in": "r²SCAN", "starting_structure": "a calculated one from the Open Quantum Materials Database"}, "values": {"log_moment_slope_with_log_volume": 0.54, "hydrostatic_bulk_modulus_GPa": 208}, "ground_state": {"method": "r²SCAN", "program": "dft", "energy_above_hull_meV_per_atom": 12, "magnetic_order": "ferromagnetic"}, "notes_on_the_results": {"notes": ["With 2% less and more volume (steps of 0.02 in ln V), and the shape and atoms relaxed, in the same magnetic order, the pressure changes by +4.36 and −3.95 GPa, which is a bulk modulus of 208 GPa. Each 1% of volume changes a by 0.33% and c by 0.33%.", "The integral of the spin density's size, which is 0.65 μB per atom, changes by −1.05% when squeezed and by +1.10% when stretched, so d ln m/d ln V is 0.54. The net moment changes by −0.031 and +0.032 μB per formula unit."]}, "run_times": {"this_property": ["r²SCAN relaxation in a fixed cell, 5 runs (8 atoms, 810 k-points, spin-polarised): from 6 s (1 step) to 15 s (2 steps) on 16 vCPUs (AMD EPYC), summing to 62 s."]}}